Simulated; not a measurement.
{"formula": "C14H8I2N4", "space_group": "P2_1/c", "property": "orbital make-up of the electronic states", "method": {"name": "r²SCAN+rVV10, with Löwdin's projections of the states", "program": "our DFT code", "known_error": "In our tests on 61 crystals, our DFT code and VASP agreed within 0.05 eV on a centre and 1 point on a share nine times in ten, but another choice of orbitals often changes a share by 10 to 60% of itself, and typically moves a centre by 0.1 eV, or by 0.3 for an early metal's d and 0.7 for a metal's p."}, "notes": ["Our DFT code projects the states on free atoms' orbitals, made orthogonal by Löwdin's method, and our own script averages over energy, so counts and shares are approximate.", "A shell's centre is the mean energy of the middle 80% of its filled states, over all its element's atoms, and its marks are the means around their 10% and 90% points. Its count includes its share of the bonds, so a formally empty shell has one too.", "Energies are from the valence-band top, and states are counted down to −12 eV. A shell may have gaps between its marks, so its centre is a mean and needn't be a level. Weight in a distant band can pull a mark far out, and the centre too.", "The shares of the highest filled and the lowest empty state are means over any states that are degenerate with them. Those within 0.3 eV can differ, since a flatter band nearby can outweigh that state.", "The rest of the states lies in shells that aren't named, such as most elements' outer s, or in no orbital, as between the atoms.", "These states are calculated without spin–orbit coupling, which would split I 5p.", "The remaining notes are on the crystal's structure and ground state.", "In a crystal of molecules, the gap in r²SCAN+rVV10 was typically 35 to 45% narrower than by G₀W₀ in our tests.", "With spin–orbit coupling a gap in r²SCAN+rVV10 is usually too narrow, so it needn't be nearer the real one than the gap without."], "caution": "Some of these results are doubtful; see the notes after them.", "values": {"filled_shells": {"C 2p": {"electrons_per_atom": 2.6, "centre_eV": -4.93, "lower_mark_eV": -9.3, "upper_mark_eV": -1.5}, "H 1s": {"electrons_per_atom": 0.7, "centre_eV": -6.39, "lower_mark_eV": -10.2, "upper_mark_eV": -3.7}, "N 2p": {"electrons_per_atom": 3.5, "centre_eV": -3.97, "lower_mark_eV": -8.2, "upper_mark_eV": -1.5}, "I 5p": {"electrons_per_atom": 4.7, "centre_eV": -1.97, "lower_mark_eV": -5.6, "upper_mark_eV": -0.1}}, "shares_within_0.3_eV_of_the_valence_band_top_percent": {"I 5p": 63, "C 2p": 35, "N 2p": 1, "the rest": 1}, "shares_within_0.3_eV_of_the_conduction_band_bottom_percent": {"C 2p": 59, "N 2p": 37, "the rest": 3}, "shares_of_the_highest_filled_state_percent": {"I 5p": 67, "C 2p": 31, "the rest": 1}, "shares_of_the_lowest_empty_state_percent": {"C 2p": 59, "N 2p": 38, "the rest": 3}}, "structure": {"cell": {"a": 4.157, "b": 6.76, "c": 27.107, "beta": 99.11}, "sites": [["C", "4e", 0.0273, 0.0198, 0.1576], ["C", "4e", 0.0483, 0.2517, 0.0961], ["C", "4e", 0.103, 0.6072, 0.8785], ["C", "4e", 0.1267, 0.6494, 0.314], ["C", "4e", 0.1922, 0.6599, 0.8328], ["C", "4e", 0.3485, 0.5163, 0.8061], ["C", "4e", 0.4582, 0.5709, 0.0113], ["H", "4e", 0.0872, 0.6295, 0.6708], ["H", "4e", 0.1215, 0.2136, 0.5603], ["H", "4e", 0.1505, 0.4606, 0.8939], ["H", "4e", 0.1961, 0.6048, 0.2789], ["N", "4e", 0.1127, 0.0694, 0.1138], ["N", "4e", 0.4742, 0.1047, 0.2858], ["I", "4e", 0.3198, 0.7071, 0.5532]], "relaxed_in": "r²SCAN+rVV10", "starting_structure": "a measured one from the Crystallography Open Database"}, "ground_state": {"method": "r²SCAN+rVV10", "program": "our DFT code", "energy_above_hull_meV_per_atom": 462, "magnetic_order": "none"}, "notes_on_the_results": {"notes": ["What a shell has below the lowest energy that is counted, as in the 2s bands of N, O and F, is left out, so its count can be short. That limit may run through a band here, so the marks and centres of H 1s may depend on it.", "The remaining notes are on the crystal's structure and ground state.", "Its volume ends 9% smaller than in the measured structure from which it began. The calculation leaves out thermal and zero-point expansion."]}, "run_times": {"this_property": ["Our DFT code, r²SCAN+rVV10 single point with density of states (56 atoms, 72 k-points, 312-point k-mesh for the density of states): 3.4 min on 16 vCPUs (Intel Xeon)."]}}